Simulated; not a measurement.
{"material": "amorphous SiO₂/largely crystalline HfO₂ with an oxide layer of 75% Ta and 25% Gd", "family": "dipole layers between amorphous silica and largely crystalline hafnia", "design": {"dopant": "Gd", "codopant": "Ta", "share": 75}, "added_cations_1e14_per_cm2": {"Gd": 1.81, "Ta": 5.44}, "method": "Learned potentials made this structure. NEP89 quenched the two films, and PET-MAD relaxed them, and then, with every mass set to 25 u, melted the middle of the stack at 5000 K, held it at 3200 K for 4.5 ps, cooled it to 1400 K in 9 ps and then to 100 K, and relaxed it. r²SCAN in VASP at 420 eV (PAW, Γ point, dipole correction) then relaxed it for up to 12 steps, towards 0.12 eV/Å. Atoms tagged 0 stayed where the potentials put them, and those tagged 2 moved as one body. A threshold shift is the vacuum step of a blank, which is the same stack with a layer of HfO₂, less this stack's. The learned potential is poor for open 4f shells, so it melted Y in place of Gd, and only the DFT relaxation tells the two apart. There Gd is trivalent, with its 4f electrons held in the core, so their levels are left out of the gap. Our DFT code has no PAW file of Eu, Gd or Yb with 4f in the core, so VASP calculated these cells. The undoped ones are our DFT code's.", "check_against_measurements": "This method missed its check: for six elements, differences between mean shifts were 0.32 V off, where 0.25 was allowed and predicting no change gives 0.44. That supports a large change's direction, and not its size. The other quantities are unchecked. Measured with Gd alone, in other stacks: about −0.35 V from a cap of unknown dose, though +0.11 V without the gate's silicon overlayer (Caraveo-Frescas et al., Applied Physics Letters, 2012).", "limits": "There is no silicon channel, gate metal or fixed charge, and the layer was put at the interface by hand. The potentials have no explicit long-range electrostatics. PET-MAD's energies favour large dipoles more than r²SCAN's do, so it probably exaggerates differences between layers. The slab's free faces can set its gap. The melt's height is fixed by an assumed volume for each oxide, which the added thickness mostly repeats.", "note": "This is one small glass. Its step scatters from glass to glass by 0.6 to 1.2 V, depending on the layer, so only the mean of many is a prediction. A state's shares are of its weight inside VASP's PAW spheres, and another division would give other shares.", "zero_of_the_shifts": "The blank only adds HfO₂ to HfO₂, which should shift nothing, yet its vacuum step lies 0.26 ± 0.05 V from that of the stack with no layer, for an unknown cause. So the zero of these shifts is unsure by about that much, and those from the blank were mostly more negative than the measured ones. This layer's mean shift is negative from the blank and positive from the stack with no layer, so the calculation doesn't show which way it moves a threshold.", "threshold_shift_of_all_cells_V": {"mean": -0.2, "standard_error": 0.069, "cells": 125, "mean_from_the_stack_with_no_layer": 0.067}, "r2SCAN": {"vacuum_step_hafnia_less_silica_eV": -0.647, "slab_gap_eV": 4.019, "highest_filled_state_shares": {"O": 0.92, "Si": 0.0, "Hf": 0.08, "Ta": 0.0, "Gd": 0.0}, "lowest_empty_state_shares": {"O": 0.15, "Si": 0.01, "Hf": 0.07, "Ta": 0.72, "Gd": 0.06}, "threshold_shift_V": -0.742, "largest_force_left_eV_per_angstrom": 0.142, "dopants": {"Gd": {"effective_coordination_number": 5.33, "oxygen_bond_angstrom": 2.283, "share_of_its_oxygens_on_Si": 0.09, "share_of_its_oxygens_on_Hf": 0.73}, "Ta": {"effective_coordination_number": 4.83, "oxygen_bond_angstrom": 1.931, "share_of_its_oxygens_on_Si": 0.14, "share_of_its_oxygens_on_Hf": 0.71}}, "Si_O_Si_bridges": 46, "oxygens_on_one_Si": 4, "O_O_bonds": 0}, "structure_from_the_learned_potentials": {"cell_angstrom": [10.5, 10.5, 30.0], "elements": "O O O Si O O Si Si O O O O O O Si O O Si Si O O O Si O O Si Si Si Si O O O Si Si O O O O O O O O O Si O Si O O O O O O Si Si Si O Si O Si O Si O O Si O Si Si O O O O O O O Hf O O O Hf O O O Hf O O O O Hf Hf Hf O Hf Hf Hf O Hf Hf O Hf O Hf Hf O O O Hf Hf O O O O O Hf O O O Hf O O O Hf Hf O Hf O Hf Hf O O O O O O O O O Hf O O O O O O O O O O O Ta O Ta Gd O Ta O Gd O O O O O O O O O O Ta O Ta Ta", "tags": "00101011101100111000011000001111010101111000110011001100011111110000110021212221121112122211212111211121221221111212221222212111111222112222121211111111111111111111111111", "positions_angstrom": [[1.993, 1.491, 8.974], [4.124, 2.274, 7.577], [4.354, 7.956, 11.808], [9.264, 4.665, 6.052], [8.627, 10.034, 10.675], [5.684, 2.677, 5.545], [5.579, 0.048, 9.378], [4.258, 4.145, 12.379], [6.941, 1.012, 9.64], [8.797, 4.752, 7.607], [9.713, 8.261, 12.317], [1.243, 5.766, 9.743], [2.145, 7.383, 8.037], [10.11, 0.345, 8.729], [6.82, 5.202, 10.843], [2.728, 1.004, 16.208], [3.059, 3.666, 9.867], [0.971, 0.713, 7.966], [4.201, 2.12, 5.971], [4.209, 0.537, 5.609], [8.827, 8.846, 6.062], [3.463, 10.402, 12.52], [8.468, 0.301, 9.279], [0.707, 1.694, 6.683], [6.186, 9.282, 6.042], [2.077, 8.446, 6.804], [9.853, 7.606, 6.372], [4.667, 9.713, 6.43], [4.487, 1.055, 12.0], [4.175, 6.472, 15.861], [8.903, 3.085, 9.657], [6.762, 4.734, 9.281], [0.854, 7.152, 9.001], [9.419, 3.686, 11.078], [7.365, 2.613, 7.676], [5.619, 4.382, 11.513], [4.688, 10.034, 8.018], [5.906, 9.1, 10.028], [1.948, 8.225, 12.684], [0.843, 8.246, 10.205], [8.41, 10.496, 13.304], [10.065, 7.369, 7.998], [2.804, 2.816, 5.398], [7.881, 3.848, 8.594], [4.564, 0.868, 10.378], [6.826, 10.113, 13.444], [1.689, 9.894, 7.409], [1.978, 3.761, 7.675], [8.37, 4.927, 11.325], [6.569, 6.767, 10.92], [3.549, 8.567, 6.129], [7.71, 10.076, 8.065], [5.881, 8.148, 11.302], [1.927, 4.592, 10.631], [2.926, 2.761, 8.544], [8.186, 3.61, 5.379], [1.425, 3.113, 6.29], [6.681, 8.767, 12.555], [0.712, 8.665, 11.756], [4.16, 10.452, 18.694], [9.298, 9.857, 12.12], [0.384, 10.29, 11.952], [5.893, 0.774, 12.803], [3.452, 8.818, 12.84], [9.304, 6.249, 5.636], [7.235, 2.443, 6.054], [7.643, 9.903, 6.455], [7.726, 0.898, 5.763], [0.535, 3.88, 11.13], [9.135, 7.892, 16.57], [0.268, 4.088, 5.719], [0.856, 7.983, 5.82], [8.265, 4.874, 24.568], [6.61, 3.444, 15.661], [1.721, 3.121, 24.192], [6.708, 3.25, 18.858], [8.263, 1.375, 24.564], [0.25, 10.123, 22.807], [9.636, 8.372, 23.093], [1.416, 7.784, 19.67], [6.557, 1.215, 17.4], [0.248, 3.124, 22.805], [5.076, 8.388, 18.98], [9.439, 6.554, 18.988], [3.823, 8.607, 17.069], [2.973, 10.129, 22.609], [4.199, 8.22, 20.839], [1.722, 10.122, 24.194], [1.722, 6.621, 24.188], [6.973, 6.622, 24.196], [9.262, 3.186, 18.999], [0.049, 4.794, 18.807], [4.388, 8.374, 23.091], [2.824, 6.666, 20.468], [3.016, 8.374, 24.56], [8.145, 10.153, 20.536], [7.979, 3.187, 20.554], [0.723, 6.208, 17.24], [6.969, 3.122, 24.193], [1.41, 0.039, 18.736], [2.134, 2.899, 16.193], [7.929, 2.832, 17.104], [0.573, 1.373, 24.62], [6.302, 8.293, 17.196], [3.016, 4.872, 24.559], [9.636, 1.372, 23.093], [0.05, 8.189, 18.343], [5.825, 8.376, 24.621], [5.498, 3.121, 22.803], [1.755, 4.898, 19.917], [1.418, 2.28, 20.211], [0.942, 3.274, 14.642], [5.52, 1.458, 19.178], [2.974, 6.624, 22.605], [4.623, 4.66, 13.829], [5.5, 6.624, 22.806], [4.383, 1.372, 23.093], [0.575, 4.875, 24.618], [4.194, 1.669, 20.929], [8.224, 10.123, 22.61], [6.971, 10.122, 24.193], [9.634, 4.873, 23.093], [8.266, 8.372, 24.566], [10.476, 1.411, 18.983], [0.575, 8.37, 24.619], [8.16, 6.512, 20.545], [5.475, 5.046, 19.226], [3.879, 8.567, 14.378], [3.738, 3.928, 16.225], [6.914, 1.424, 20.655], [4.139, 3.184, 18.941], [8.222, 6.622, 22.61], [0.25, 6.622, 22.799], [5.824, 4.872, 24.618], [0.508, 6.585, 14.71], [9.456, 4.834, 20.903], [4.387, 4.872, 23.089], [5.822, 1.372, 24.619], [2.969, 3.118, 22.606], [3.015, 1.374, 24.568], [6.473, 6.995, 19.59], [8.22, 3.126, 22.609], [9.342, 9.766, 18.872], [5.502, 10.124, 22.8], [6.51, 9.65, 14.97], [2.89, 4.96, 11.897], [9.446, 1.266, 20.802], [8.965, 8.347, 21.022], [9.632, 3.327, 14.112], [6.013, 5.304, 17.376], [9.659, 6.208, 15.883], [7.802, 9.958, 17.07], [9.206, 4.618, 16.945], [5.369, 4.811, 15.63], [1.27, 8.911, 16.816], [2.231, 7.264, 15.763], [4.091, 4.865, 20.972], [9.206, 2.711, 12.359], [9.212, 1.251, 17.395], [1.002, 3.092, 17.763], [6.593, 9.801, 19.33], [4.02, 6.522, 18.866], [6.47, 6.55, 14.956], [8.764, 2.227, 15.199], [8.972, 5.028, 14.378], [3.962, 2.532, 12.37], [2.709, 10.139, 17.465], [6.872, 4.849, 20.761], [5.431, 7.924, 15.585], [2.998, 3.138, 20.506]]}, "structure_after_r2SCAN": {"cell_angstrom": [10.5, 10.5, 30.0], "elements": "O O O Si O O Si Si O O O O O O Si O O Si Si O O O Si O O Si Si Si Si O O O Si Si O O O O O O O O O Si O Si O O O O O O Si Si Si O Si O Si O Si O O Si O Si Si O O O O O O O Hf O O O Hf O O O Hf O O O O Hf Hf Hf O Hf Hf Hf O Hf Hf O Hf O Hf Hf O O O Hf Hf O O O O O Hf O O O Hf O O O Hf Hf O Hf O Hf Hf O O O O O O O O O Hf O O O O O O O O O O O Ta O Ta Gd O Ta O Gd O O O O O O O O O O Ta O Ta Ta", "tags": "00101011101100111000011000001111010101111000110011001100011111110000110021212221121112122211212111211121221221111212221222212111111222112222121211111111111111111111111111", "positions_angstrom": [[1.993, 1.491, 8.974], [4.124, 2.274, 7.577], [4.233, 7.959, 11.796], [9.264, 4.665, 6.052], [8.586, 10.099, 10.7], [5.684, 2.677, 5.545], [5.546, 0.024, 9.41], [4.195, 4.075, 12.429], [6.895, 1.005, 9.618], [8.797, 4.752, 7.607], [9.603, 8.196, 12.227], [1.228, 5.77, 9.767], [2.145, 7.383, 8.037], [10.11, 0.345, 8.729], [6.732, 5.146, 10.862], [2.379, 0.943, 16.413], [3.012, 3.665, 9.877], [0.971, 0.713, 7.966], [4.201, 2.12, 5.971], [4.209, 0.537, 5.609], [8.827, 8.846, 6.062], [3.32, 10.356, 12.544], [8.449, 0.314, 9.282], [0.707, 1.694, 6.683], [6.186, 9.282, 6.042], [2.077, 8.446, 6.804], [9.853, 7.606, 6.372], [4.667, 9.713, 6.43], [4.392, 0.977, 12.043], [3.907, 6.425, 15.906], [8.869, 3.084, 9.692], [6.738, 4.702, 9.287], [0.854, 7.152, 9.001], [9.348, 3.659, 11.152], [7.365, 2.613, 7.676], [5.545, 4.31, 11.539], [4.688, 10.034, 8.018], [5.886, 9.076, 10.06], [1.828, 8.153, 12.715], [0.828, 8.259, 10.194], [8.299, 10.373, 13.358], [10.065, 7.369, 7.998], [2.804, 2.816, 5.398], [7.881, 3.848, 8.594], [4.518, 0.808, 10.422], [6.711, 9.979, 13.513], [1.689, 9.894, 7.409], [1.978, 3.761, 7.675], [8.272, 4.884, 11.384], [6.416, 6.7, 10.914], [3.549, 8.567, 6.129], [7.71, 10.076, 8.065], [5.776, 8.097, 11.317], [1.871, 4.571, 10.664], [2.926, 2.761, 8.544], [8.186, 3.61, 5.379], [1.425, 3.113, 6.29], [6.584, 8.646, 12.602], [0.626, 8.625, 11.755], [3.841, 10.377, 18.856], [9.205, 9.809, 12.147], [0.297, 10.238, 12.035], [5.777, 0.64, 12.866], [3.328, 8.769, 12.874], [9.304, 6.249, 5.636], [7.235, 2.443, 6.054], [7.643, 9.903, 6.455], [7.726, 0.898, 5.763], [0.459, 3.889, 11.159], [8.81, 7.816, 16.798], [0.268, 4.088, 5.719], [0.856, 7.983, 5.82], [7.931, 4.822, 24.758], [6.27, 3.33, 15.9], [1.386, 3.069, 24.382], [6.404, 3.185, 19.062], [7.928, 1.322, 24.754], [-0.085, 10.07, 22.997], [9.301, 8.319, 23.283], [1.127, 7.685, 19.803], [6.285, 1.129, 17.647], [-0.087, 3.071, 22.995], [4.774, 8.325, 19.182], [9.154, 6.495, 19.196], [3.476, 8.532, 17.166], [2.638, 10.077, 22.799], [3.883, 8.149, 21.028], [1.387, 10.07, 24.384], [1.387, 6.568, 24.378], [6.638, 6.57, 24.386], [8.987, 3.137, 19.228], [-0.249, 4.734, 19.007], [4.053, 8.322, 23.281], [2.521, 6.606, 20.66], [2.681, 8.322, 24.75], [7.831, 10.1, 20.733], [7.674, 3.14, 20.746], [0.377, 6.095, 17.388], [6.634, 3.069, 24.383], [1.045, -0.08, 18.923], [1.804, 2.828, 16.389], [7.612, 2.763, 17.31], [0.238, 1.321, 24.81], [5.954, 8.345, 17.382], [2.682, 4.819, 24.749], [9.301, 1.32, 23.283], [-0.277, 8.144, 18.54], [5.49, 8.324, 24.811], [5.163, 3.069, 22.993], [1.448, 4.835, 20.122], [1.125, 2.204, 20.385], [0.572, 3.139, 14.878], [5.224, 1.373, 19.399], [2.64, 6.572, 22.795], [4.561, 4.578, 13.89], [5.166, 6.572, 22.996], [4.048, 1.319, 23.283], [0.24, 4.823, 24.808], [3.904, 1.612, 21.122], [7.889, 10.07, 22.8], [6.636, 10.07, 24.383], [9.299, 4.82, 23.283], [7.932, 8.32, 24.756], [10.186, 1.363, 19.192], [0.24, 8.317, 24.809], [7.858, 6.464, 20.738], [5.175, 4.999, 19.42], [3.76, 8.521, 14.406], [3.37, 3.91, 16.255], [6.633, 1.381, 20.847], [3.828, 3.11, 19.117], [7.888, 6.57, 22.8], [-0.084, 6.569, 22.989], [5.489, 4.82, 24.808], [0.094, 6.55, 14.862], [9.134, 4.797, 21.116], [4.052, 4.82, 23.279], [5.487, 1.319, 24.809], [2.634, 3.066, 22.796], [2.68, 1.322, 24.758], [6.18, 6.936, 19.746], [7.885, 3.074, 22.799], [8.985, 9.7, 19.043], [5.168, 10.071, 22.99], [6.375, 9.523, 15.041], [2.829, 4.892, 11.949], [9.144, 1.199, 20.99], [8.662, 8.293, 21.213], [9.284, 3.177, 14.272], [5.626, 5.226, 17.556], [9.282, 6.122, 16.074], [7.569, 9.92, 17.153], [8.842, 4.53, 17.159], [5.082, 4.74, 15.77], [0.928, 8.813, 17.0], [1.885, 7.145, 15.93], [3.794, 4.819, 21.156], [9.109, 2.669, 12.419], [8.955, 1.248, 17.575], [0.71, 3.073, 17.965], [6.212, 9.739, 19.643], [3.713, 6.472, 19.06], [6.284, 6.481, 15.235], [8.343, 2.07, 15.325], [8.637, 4.869, 14.574], [3.897, 2.466, 12.4], [2.374, 10.054, 17.648], [6.576, 4.806, 20.932], [5.168, 7.877, 15.736], [2.7, 3.088, 20.694]]}, "run_times": ["melt and quench of 2 cells with the learned potential PET-MAD, 64 runs (170 atoms): 2,797 to 6,468 s each on 4 vCPUs (AMD EPYC, Intel Xeon).", "r²SCAN relaxation in VASP, 127 runs (170 atoms): 1,144 to 11,300 s each on 16 vCPUs (AMD EPYC, Intel Xeon).", "HSE06 single point in VASP, 4 runs (170 atoms): 1,618 to 2,633 s each on 16 vCPUs (AMD EPYC)."]}